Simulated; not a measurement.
{"formula": "LiNd2HO3", "space_group": "Immm", "property": "Bader charges", "method": {"name": "r²SCAN, with Bader's analysis of the density", "program": "our DFT code", "known_error": "In our tests on ten compounds of lanthanides with 4f in the core, our DFT code's charge on the lanthanide was 0.03 to 0.08 e higher than VASP's, and no other element's differed by more."}, "notes": ["A Bader charge is not an oxidation state: in a salt it's usually smaller, and in an alloy it also counts how the atoms share the space.", "Our own script averages the atoms' charges, and gives any maximum of the density on a bond between two like atoms of a non-metal or metalloid to those atoms.", "The remaining notes are on the crystal's structure and ground state.", "Nd is calculated as trivalent, with its 4f electrons held in the core, so their moment and levels are left out. Its PAW file is pslibrary's, regenerated with an added f projector that was set by agreement with VASP.", "The gap in r²SCAN is usually too narrow, but the 4f levels that are left out, above all Pr's and Tb's, can really lie inside a wide gap, and make the real one narrower still."], "values": {"mean_charges_e": {"Li": 0.87, "Nd": 2.1, "O": -1.46, "H": -0.69}, "mean_basin_volumes_Å3": {"Li": 2.5, "Nd": 16.0, "O": 13.2, "H": 7.4}}, "structure": {"cell": {"a": 3.488, "b": 3.685, "c": 12.669}, "sites": [["Li", "2a", 0, 0, 0], ["Nd", "4i", 0, 0, 0.3642], ["O", "2d", 0.5, 0, 0.5], ["O", "4i", 0, 0, 0.176], ["H", "2b", 0, 0.5, 0.5]], "relaxed_in": "r²SCAN", "starting_structure": "a calculated one from the Materials Project"}, "ground_state": {"method": "r²SCAN", "program": "our DFT code", "energy_above_hull_meV_per_atom": 0, "magnetic_order_without_4f_moments": "none"}, "run_times": {"this_property": ["Our DFT code, r²SCAN single point with Bader charges (7 atoms, 480 k-points): 9 s on 4 vCPUs (AMD EPYC)."]}}